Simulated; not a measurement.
{"formula": "Ag2HgGeTe3Se", "space_group": "Cm", "property": "second-order optical susceptibility", "method": {"name": "r²SCAN perturbation theory to third order, for the electrons at low frequency with the ions held, on the structure from r²SCAN+rVV10", "program": "The DFT code, with our own scripts for the figures over directions", "known_error": "The error of these figures isn't known, since our tests against measurement counted no such run."}, "notes": ["The response has local fields but no excitons, and keeps r²SCAN's own gap, which is about 0.2 eV on its k-mesh, though a mesh can miss the band edges.", "If spin–orbit coupling, which this response leaves out, makes the real gap narrower than r²SCAN's is without it, the electrons' response is probably larger, and if it closes or inverts the gap these values don't hold.", "The remaining notes are on the crystal's structure and ground state.", "The ground state's two gaps alone don't show whether spin–orbit coupling has inverted the bands.", "r²SCAN+rVV10 puts Cu's and Ag's filled d levels too high, so such a compound's gap is typically 0.6 to 1.1 eV too narrow, and can close.", "With spin–orbit coupling a gap in r²SCAN+rVV10 is usually too narrow, unless the bands are inverted, so it needn't be nearer the real one than the gap without."], "caution": "Some of these results are doubtful; see the notes after them.", "structure": {"cell": {"a": 8.814, "b": 8.83, "c": 7.515, "beta": 125.11}, "sites": [["Ag", "4b", 0, 0.2282, 0], ["Hg", "2a", 0.5667, 0, 0.4969], ["Ge", "2a", 0.0344, 0, 0.4705], ["Te", "2a", 0.6693, 0, 0.2061], ["Te", "4b", 0.1261, 0.2315, 0.7309], ["Se", "2a", 0.1574, 0, 0.2616]], "relaxed_in": "r²SCAN+rVV10", "starting_structure": "a calculated one from the Open Quantum Materials Database"}, "values": {"powder_d_pm_per_V": null, "largest_d_with_pump_and_harmonic_polarised_alike_pm_per_V": null}, "ground_state": {"method": "r²SCAN+rVV10", "program": "dft", "energy_above_hull_meV_per_atom": 27, "magnetic_order": "none"}, "notes_on_the_results": {"notes": ["This run failed a check, so its figures are only in these notes, as calculated, and aren't given as values. In r²SCAN+rVV10 the gap is only 0.16 eV, under our limit of 0.3 eV, below which a response of third order may be far off. In r²SCAN+rVV10 the least direct gap is only 0.16 eV, under our limit of 0.7 eV, below which a response of third order depends strongly on the gap, and may not be converged.", "d = χ⁽²⁾/2 in pm/V, with x along a, y along b and z normal to both: d₁₂ = +1475, d₃₂ = +830, d₃₃ = −756, d₁₁ = −464, d₃₁ = −450, d₁₃ = −409, and symmetry gives the rest.", "Kurtz and Perry's root mean square over orientations, as for a powder, is 1131 pm/V. With the pump and its harmonic polarised alike, d reaches 1771 pm/V, at θ = 78° from z and φ = 61° from x.", "The electrons' refractive index at low frequency is 3.398 for light polarised at θ = 82° from z and φ = 180° from x; 3.706 at θ = 8° from z and φ = 0° from x; 4.099 along b (x lies along a, and z is normal to a and b). Miller's ratio, the powder's d over the cube of the mean susceptibility of 13.0, is 0.512 pm/V. The run bounds its own numerical error at 7.67 pm/V in an entry of d.", "The remaining notes are on the crystal's structure and ground state.", "The crystal's relaxation moved far from the starting structure."]}, "run_times": {"this_property": ["r²SCAN DFPT Raman tensors and χ⁽²⁾ with their ground state (8 atoms, 48 k-points, 1,089-point k-mesh for the density and further k-points of its own for the field's response): 34 min on 16 vCPUs (AMD EPYC)."]}}